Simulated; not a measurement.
{"formula": "Ba2Au4Ga3Al", "space_group": "P-4m2", "property": "relaxed structure and formation energy", "method": {"name": "r²SCAN", "program": "our DFT code", "known_error": "On alloys and other crystals with few anions or none in our tests, it missed measured formation enthalpies by 0.05 eV per atom and volumes by 1.5% on average. Its competing phases and elements may have used any of our builds. Put on one zero, their energies agreed within 0.13 meV per atom in nine of ten, but about one magnetic run in fifty ended in another state."}, "notes": ["A learned potential took the relaxation's first steps, and DFT finished it. No distortion of lower symmetry was looked for, except any that an order of spins or orbitals brings, so the crystal may be unstable against one.", "The values with spin–orbit coupling rest on a further run, with no atom moved. All the others leave it out. In our tests on six compounds, our DFT code and VASP differed by 0.01 eV per atom on average in the coupling's effect on the formation energy.", "The hull is built from a list of measured and predicted phases of these elements, in the same method. Most of those were relaxed by a learned potential and then loosely by DFT, which in a few left the potential's cell as it was.", "In our tests the cohesive energies of 22 transition metals missed by 0.4 eV per atom on average, and a compound carries its elements' errors in proportion.", "The states at the Fermi level are averaged over about 0.1 eV.", "A label such as Au1 counts that element's sites, in the structure's order.", "The formation energy is relative to bcc Ba, fcc Au, α-Ga and fcc Al.", "Our list of phases has no other structure of this formula, so none was compared."], "structure": {"cell": {"a": 4.637, "c": 10.606}, "sites": [["Ba", "2g", 0, 0.5, 0.2491], ["Au", "1a", 0, 0, 0], ["Au", "1b", 0.5, 0.5, 0], ["Au", "2g", 0, 0.5, 0.6215], ["Ga", "1c", 0.5, 0.5, 0.5], ["Ga", "2g", 0, 0.5, 0.8777], ["Al", "1d", 0, 0, 0.5]], "relaxed_in": "r²SCAN", "before_relaxation": {"source": "a calculated one from the Alexandria database", "space_group": "P-4m2", "cell": {"a": 4.703, "c": 10.641}, "sites": [["Ba", "2g", 0, 0.5, 0.2492], ["Au", "1a", 0, 0, 0], ["Au", "1b", 0.5, 0.5, 0], ["Au", "2g", 0, 0.5, 0.6224], ["Ga", "1c", 0.5, 0.5, 0.5], ["Ga", "2g", 0, 0.5, 0.8783], ["Al", "1d", 0, 0, 0.5]]}}, "values": {"formation_energy_eV_per_atom": -0.628, "energy_above_hull_meV_per_atom": 31, "cohesive_energy_eV_per_atom": 3.61, "band_gap_eV": 0.0, "states_at_fermi_level_per_eV_per_atom": 0.52, "unenhanced_sommerfeld_coefficient_mJ_per_K2_per_mol_of_atoms": 1.22, "density_g_per_cm3": 9.46, "volume_Å3_per_atom": 22.8, "magnetic_order": "none", "formation_energy_with_spin_orbit_eV_per_atom": -0.645, "band_gap_with_spin_orbit_eV": 0.0, "states_at_fermi_level_with_spin_orbit_per_eV_per_atom": 0.49, "dimensions_of_bonding": 3, "is_polar": false, "nearest_neighbours_Å": {"Au–Al": 2.65, "Au–Ga": 2.65, "Ba–Au": 3.51}, "neighbours": {"Ba": "8 Au (4 at 3.51 and 4 at 3.55 Å), 6 Ga (2 at 3.53 and 4 at 3.54 Å) and 2 Al at 3.53 Å", "Au1 and Au2": "4 Ga at 2.66 Å, 4 Au at 3.28 Å and 4 Ba at 3.51 Å", "Au3": "3 Ga (2 at 2.65 and 1 at 2.72 Å), 2 Al at 2.65 Å and 4 Ba at 3.55 Å", "Ga1": "4 Au at 2.65 Å, 4 Al at 3.28 Å and 4 Ba at 3.53 Å", "Ga2": "5 Au (4 at 2.66 and 1 at 2.72 Å) and 4 Ba at 3.54 Å", "Al": "4 Au at 2.65 Å, 4 Ga at 3.28 Å and 4 Ba at 3.53 Å"}, "lowest_mixture_of_other_formulas": [{"formula": "BaAu2Ga2", "space_group": "P4/nmm", "share_of_atoms": 0.375, "formation_energy_eV_per_atom": -0.625, "structure_is_by_analogy": true}, {"formula": "BaAu3Al2", "space_group": "Pnma", "share_of_atoms": 0.3, "formation_energy_eV_per_atom": -0.714, "structure_is_by_analogy": true}, {"formula": "BaAuGa3", "space_group": "Cmcm", "share_of_atoms": 0.25, "formation_energy_eV_per_atom": -0.594, "structure_is_by_analogy": true}, {"formula": "BaAu2", "space_group": "P6/mmm", "share_of_atoms": 0.075, "formation_energy_eV_per_atom": -0.816, "structure_is_from": "the Materials Project"}], "energy_above_that_mixture_meV_per_atom": 31}, "notes_on_the_results": {"notes": ["No lower state came from starting with parallel spins."]}, "run_times": {"relaxation_and_ground_state": ["The learned potential PET-MAD, first guess at the structure, which DFT may not use (10 atoms): 14 s on 4 vCPUs (AMD EPYC).", "Our DFT code, r²SCAN single point, 5 runs (10 atoms): from 12 s (144 k-points, light settings) to 21 s (144 k-points, spin-polarised, light settings) on 4 vCPUs (AMD EPYC), summing to 83 s.", "Our DFT code, r²SCAN relaxation (10 atoms, 192 k-points, 5 steps): 10 s on 16 vCPUs (AMD EPYC).", "Our DFT code, r²SCAN single point with band energies (10 atoms, 196 k-points, bands at 121 k-points): 26 s on 16 vCPUs (AMD EPYC).", "Our DFT code, r²SCAN single point with density of states (10 atoms, 147 k-points, 1,176-point k-mesh for the density of states): 12 s on 16 vCPUs (AMD EPYC).", "Our DFT code, r²SCAN+SOC single point with density of states (10 atoms, 147 k-points, 1,176-point k-mesh for the density of states): 44 s on 16 vCPUs (AMD EPYC).", "Together these used 31 vCPU-minutes."]}}